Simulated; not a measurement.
{"formula": "Ba2Sr5Ca", "space_group": "Pbam", "property": "Bader charges", "method": {"name": "r²SCAN, with Bader's analysis of the density", "program": "our DFT code", "known_error": "In our tests on over 100 crystals, our DFT code's and VASP's mean charges of an element differed by 0.01 e in the median, and by about 0.3 e at most, in perchlorates, where our DFT code's match a calculation with all the electrons."}, "notes": ["Sites are numbered by element in the order of the structure's list, and are given only where an element's atoms differ by 0.05 e or more.", "A Bader charge is not an oxidation state: in a salt it's usually smaller, and in an alloy it also counts how the atoms share the space.", "Our own script averages the atoms' charges, and gives any maximum of the density on a bond between two like atoms of a non-metal or metalloid to those atoms."], "caution": "Some of these results are doubtful; see the notes after them.", "structure": {"cell": {"a": 9.584, "b": 19.454, "c": 4.905}, "sites": [["Ba", "4g", 0.244, 0.3784, 0], ["Sr", "2b", 0, 0, 0.5], ["Sr", "4g", 0.2582, 0.1213, 0], ["Sr", "4h", -0.0014, 0.7526, 0.5], ["Ca", "2d", 0, 0.5, 0.5]], "relaxed_in": "r²SCAN", "starting_structure": "a calculated one from the Alexandria database"}, "values": {"mean_charges_e": null}, "ground_state": {"method": "r²SCAN", "program": "our DFT code", "energy_above_hull_meV_per_atom": 6, "magnetic_order": "ferromagnetic", "kind_of_order_is_decided_in_this_method": false}, "notes_on_the_results": {"notes": ["A run for this analysis departs from the ground state's: the energy differs by over 25 meV per atom and a moment differs by 0.32 μB. So one of the two isn't converged, or they are in different states. For that reason its figures, which follow, don't count as the crystal's values.", "Bader charges, in e, as each element's mean: Ba +0.41, Sr +0.07 and Ca −1.14.", "Where an element's atoms differ, their charges by site are: Sr1 −0.15, Sr2 +0.39 and Sr3 −0.15.", "The atoms' regions have mean volumes, in Å³, of: Ba 51.5, Sr 55.6 and Ca 76.1.", "The remaining notes are on the crystal's structure and ground state.", "The crystal's relaxation moved far from the starting structure.", "The magnetic order is undecided, since a rougher run with opposed spins, which are slight within the atomic spheres, ended near or below parallel spins and wasn't followed up. DFT often gives a metal weak moments that the real one lacks, so this one's may not be real."]}, "run_times": {"this_property": ["Our DFT code, r²SCAN single point with Bader charges (16 atoms, 96 k-points, spin-polarised): 7.7 min on 16 vCPUs (Intel Xeon)."]}}